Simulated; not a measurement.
{"material": "amorphous Al₀.₆Si₀.₄O₁.₇ on GaAs", "family": "amorphous insulators on silicon, germanium and other cubic channels", "design": {"channel": "GaAs", "host": "Al", "guest": "Si", "share": 0.4, "nitrogen": 0}, "what": "one periodic stack of amorphous Al₀.₆Si₀.₄O₁.₇ and GaAs(001), with two interfaces", "formula": "Al34Ga48As40O109Si23", "method": "A stack is periodic, with two abrupt interfaces on GaAs(001), and has no native oxide, interlayer, hydrogen or fixed charge. Both of the channel's faces end in Ga. The insulator has just enough extra anions to take the electrons of the faces' cut bonds. The insulator was melted and quenched between the faces by the learned potential PET-MAD, with every mass set to 25 u, under restraints that keep the channel whole, its back bonds free of anions, the anions apart and the film unpolarised. Then r²SCAN relaxed it for up to about eight steps at one k-point, with the channel's inner planes held, and lined up the two sides by the potentials at their atoms. The insulator's edges are medians over 6 cells of the glass alone, which PET-MAD quenched and r²SCAN relaxed. They are from PBE0 with 1/ε∞ of exact exchange, in one snapshot of PET-MAD's zero-point and 300 K vibrations. The channel's edges are HSE06's at r²SCAN's lattice, with the valence edge raised as spin–orbit coupling raises r²SCAN's. The code is our DFT code, but for the channel's lattice and spin–orbit shift and the glass's ε∞, which are VASP's.", "check_against_measurements": {"summary": "This method failed its check, against internal photoemission from one group on 12 channels and photoemission from seven groups on silicon. Between channels, a change in the insulator's conduction edge over the channel's valence edge was 0.68 eV off (root mean square), where 0.5 was allowed and predicting no change gives 0.70. A change of insulator was 0.69 eV off for electrons, against 0.64, and 0.87 for holes, against 0.92. Without silica, both were about twice as far off as predicting no change. Against internal photoemission, the conduction edges of insulators other than silica lay 0.5 eV too low on silicon, on average, and 0.5 eV too high on germanium. Barriers for holes were 0.7 eV too high on average, and Al₂O₃'s and HfO₂'s on silicon 0.9 to 2.3 eV too high. Nine of the alloy channels weren't compared, SiGe among them. The channel's gap, which the barrier for electrons subtracts, is unchecked, as are the density, the permittivity and the bonds.", "properties": {}}, "caveats": ["The potential feels no long-range field, and it sets where the ions near the interface end up, and so the interface's dipole. Melting eight pairs again in r²SCAN moved their mean barriers by up to 0.7 eV, and the standard errors leave that out.", "A stack has a gap if r²SCAN gives it over 0.3 eV at its one k-point. The others are averaged in, and the mean is unsound if they are the majority.", "By our own rule, a cell is partly crystallised if its cations' strongest Bragg peak is over half a perfect crystal's. Glassy ones have 0.15 to 0.4 of it, and some lie between.", "The hybrid's gaps of these glasses can miss those of real films by about 2 eV either way. Silica's is 9.9 eV against a measured 8.9 (Afanas'ev and Stesmans, 2000)."], "against_photoemission": "This very pair wasn't compared. In the check's Al₂O₃ on GaAs, the insulator's conduction edge over the channel's valence edge is 0.12 eV below one group's measured value, and the barrier for holes is 1.19 eV above what follows from that group's gap of the insulator. This design may miss by another amount.", "this_stack": {"electron_barrier_ev": 2.937, "hole_barrier_ev": 3.97, "r2scan_gap_at_one_k_point_ev": 1.708}, "mean_of_all_stacks": {"electron_barrier_ev": 2.93, "hole_barrier_ev": 3.979, "percent_with_a_gap": 100.0}, "partly_crystallised": false, "strongest_bragg_peak_of_the_cations": 0.141, "mean_atom_of_the_channel_faces": {"bonds_to_insulator_anions": 1.938, "bonds_to_insulator_cations": 0.125, "bonds_along_the_face": 0.0, "share_with_under_four_bonds": 0.062}, "largest_force_left_ev_angstrom": 0.012, "quench_ps": 13.8, "structure_from_learned_potential": {"lattice_angstrom": [[11.336, 0.0, 0.0], [0.0, 11.336, 0.0], [0.0, 0.0, 33.389]], "sites_fractional": [["Ga", 0.0017, 0.0151, 0.4225], ["Ga", 0.2329, 0.2134, 0.4279], ["Ga", 0.0297, 0.5307, 0.4213], ["Ga", 0.251, 0.7591, 0.4112], ["Ga", 0.5434, 0.0159, 0.4296], ["Ga", 0.7366, 0.2487, 0.425], ["Ga", 0.4932, 0.5503, 0.4244], ["Ga", 0.8215, 0.7938, 0.4269], ["As", 0.1342, 0.3716, 0.3857], ["As", 0.3843, 0.1169, 0.3875], ["As", 0.1196, 0.8887, 0.3777], ["As", 0.3769, 0.6351, 0.3727], ["As", 0.6155, 0.3904, 0.3876], ["As", 0.8726, 0.1381, 0.3817], ["As", 0.6471, 0.8773, 0.3864], ["As", 0.8874, 0.6364, 0.3812], ["Ga", 0.003, 0.2565, 0.3403], ["Ga", 0.2574, 0.0044, 0.3394], ["Ga", 0.0046, 0.756, 0.3368], ["Ga", 0.2499, 0.4962, 0.3385], ["Ga", 0.5011, 0.2545, 0.3428], ["Ga", 0.7537, 0.0063, 0.34], ["Ga", 0.5134, 0.7618, 0.3388], ["Ga", 0.7485, 0.502, 0.3418], ["As", 0.125, 0.125, 0.2971], ["As", 0.375, 0.375, 0.2971], ["As", 0.125, 0.625, 0.2971], ["As", 0.375, 0.875, 0.2971], ["As", 0.625, 0.125, 0.2971], ["As", 0.875, 0.375, 0.2971], ["As", 0.625, 0.625, 0.2971], ["As", 0.875, 0.875, 0.2971], ["Ga", 0.0, 0.0, 0.2546], ["Ga", 0.25, 0.25, 0.2546], ["Ga", 0.0, 0.5, 0.2546], ["Ga", 0.25, 0.75, 0.2546], ["Ga", 0.5, 0.0, 0.2546], ["Ga", 0.75, 0.25, 0.2546], ["Ga", 0.5, 0.5, 0.2546], ["Ga", 0.75, 0.75, 0.2546], ["As", 0.125, 0.375, 0.2122], ["As", 0.375, 0.125, 0.2122], ["As", 0.125, 0.875, 0.2122], ["As", 0.375, 0.625, 0.2122], ["As", 0.625, 0.375, 0.2122], ["As", 0.875, 0.125, 0.2122], ["As", 0.625, 0.875, 0.2122], ["As", 0.875, 0.625, 0.2122], ["Ga", 0.0, 0.25, 0.1698], ["Ga", 0.25, 0.0, 0.1698], ["Ga", 0.0, 0.75, 0.1698], ["Ga", 0.25, 0.5, 0.1698], ["Ga", 0.5, 0.25, 0.1698], ["Ga", 0.75, 0.0, 0.1698], ["Ga", 0.5, 0.75, 0.1698], ["Ga", 0.75, 0.5, 0.1698], ["As", 0.125, 0.125, 0.1273], ["As", 0.375, 0.375, 0.1273], ["As", 0.125, 0.625, 0.1273], ["As", 0.375, 0.875, 0.1273], ["As", 0.625, 0.125, 0.1273], ["As", 0.875, 0.375, 0.1273], ["As", 0.625, 0.625, 0.1273], ["As", 0.875, 0.875, 0.1273], ["Ga", 0.9965, 0.0092, 0.085], ["Ga", 0.2517, 0.2447, 0.0843], ["Ga", 0.9948, 0.5008, 0.0855], ["Ga", 0.2464, 0.7613, 0.0836], ["Ga", 0.5003, 0.9933, 0.0817], ["Ga", 0.7593, 0.2437, 0.0841], ["Ga", 0.4966, 0.5059, 0.0854], ["Ga", 0.7463, 0.7504, 0.0843], ["As", 0.1168, 0.3706, 0.0453], ["As", 0.3675, 0.114, 0.0386], ["As", 0.1189, 0.8917, 0.0431], ["As", 0.3805, 0.6414, 0.0419], ["As", 0.6253, 0.3692, 0.0458], ["As", 0.8825, 0.1277, 0.0373], ["As", 0.6282, 0.8675, 0.0374], ["As", 0.8778, 0.6301, 0.0418], ["Ga", 0.0198, 0.2492, 0.9933], ["Ga", 0.2188, 0.0141, 0.9913], ["Ga", 0.9905, 0.7779, 0.9998], ["Ga", 0.2548, 0.4959, 0.0134], ["Ga", 0.481, 0.2645, 0.0064], ["Ga", 0.7808, 0.9717, 0.9971], ["Ga", 0.5196, 0.7305, 0.9906], ["Ga", 0.7225, 0.5226, 0.0103], ["O", 0.6263, 0.1506, 0.4494], ["Al", 0.1514, 0.6176, 0.9366], ["Si", 0.1592, 0.6573, 0.5524], ["O", 0.5086, 0.2803, 0.71], ["O", 0.3123, 0.2842, 0.917], ["O", 0.8607, 0.0069, 0.887], ["Al", 0.1285, 0.9003, 0.5553], ["O", 0.4707, 0.5111, 0.6929], ["O", 0.4755, 0.1896, 0.5216], ["O", 0.7606, 0.0934, 0.7328], ["O", 0.264, 0.9178, 0.9526], ["O", 0.4887, 0.6769, 0.765], ["O", 0.3944, 0.1083, 0.6781], ["Al", 0.6027, 0.135, 0.5029], ["Al", 0.1983, 0.467, 0.775], ["Si", 0.1109, 0.7017, 0.7682], ["Al", 0.7261, 0.7287, 0.6608], ["Al", 0.5896, 0.4016, 0.7005], ["O", 0.682, 0.5272, 0.4972], ["Al", 0.1658, 0.1888, 0.7658], ["Al", 0.2225, 0.7744, 0.6894], ["O", 0.5682, 0.7761, 0.831], ["O", 0.3819, 0.54, 0.466], ["Si", 0.4202, 0.1764, 0.7191], ["O", 0.2421, 0.6903, 0.5111], ["O", 0.2588, 0.2416, 0.4816], ["Al", 0.9021, 0.1231, 0.7137], ["Si", 0.6428, 0.0173, 0.7329], ["O", 0.9514, 0.3077, 0.8231], ["Si", 0.9483, 0.2621, 0.6306], ["O", 0.0749, 0.5612, 0.7583], ["O", 0.5648, 0.9773, 0.4868], ["O", 0.433, 0.5384, 0.616], ["O", 0.6126, 0.9445, 0.8899], ["Al", 0.325, 0.8173, 0.9211], ["O", 0.3416, 0.4723, 0.7638], ["Si", 0.539, 0.8726, 0.5206], ["O", 0.1923, 0.9515, 0.5124], ["O", 0.5124, 0.2974, 0.8747], ["O", 0.5087, 0.0845, 0.7472], ["O", 0.1069, 0.3469, 0.7596], ["O", 0.8633, 0.5095, 0.7165], ["O", 0.0579, 0.5344, 0.9084], ["Si", 0.9608, 0.8255, 0.7057], ["O", 0.0673, 0.0231, 0.5817], ["Al", 0.1781, 0.1883, 0.9145], ["O", 0.0857, 0.2429, 0.6141], ["Al", 0.8907, 0.2031, 0.7867], ["O", 0.3295, 0.6831, 0.6664], ["O", 0.9257, 0.1701, 0.6658], ["O", 0.1014, 0.6915, 0.9765], ["O", 0.8184, 0.1023, 0.8154], ["Si", 0.2499, 0.5756, 0.4773], ["Si", 0.3418, 0.486, 0.5857], ["O", 0.1676, 0.773, 0.5787], ["Al", 0.0235, 0.457, 0.5127], ["Al", 0.9631, 0.4266, 0.7506], ["Si", 0.6549, 0.3192, 0.8815], ["O", 0.1837, 0.0224, 0.781], ["Al", 0.3616, 0.4165, 0.9467], ["O", 0.2211, 0.7329, 0.7404], ["O", 0.8701, 0.226, 0.5905], ["O", 0.2328, 0.6986, 0.8998], ["O", 0.7284, 0.1721, 0.5331], ["Si", 0.449, 0.2307, 0.9116], ["O", 0.3669, 0.6583, 0.8335], ["O", 0.9604, 0.3538, 0.9552], ["O", 0.6237, 0.5922, 0.9721], ["O", 0.1763, 0.474, 0.8303], ["Al", 0.7306, 0.0512, 0.9099], ["O", 0.8747, 0.2939, 0.7447], ["Al", 0.8805, 0.2542, 0.5209], ["O", 0.8774, 0.4166, 0.5345], ["Al", 0.6965, 0.805, 0.7986], ["O", 0.7957, 0.7532, 0.5627], ["Si", 0.1569, 0.1361, 0.5933], ["Si", 0.4825, 0.999, 0.8762], ["O", 0.9128, 0.9067, 0.4481], ["O", 0.4379, 0.0907, 0.9096], ["O", 0.0337, 0.3039, 0.5063], ["O", 0.1359, 0.153, 0.9653], ["O", 0.4672, 0.7679, 0.9401], ["Al", 0.9402, 0.0061, 0.5488], ["O", 0.1756, 0.4821, 0.502], ["O", 0.5747, 0.6878, 0.6601], ["O", 0.5842, 0.7435, 0.5074], ["O", 0.7067, 0.1963, 0.8947], ["O", 0.6152, 0.9553, 0.6921], ["Al", 0.8087, 0.4499, 0.489], ["O", 0.8592, 0.4859, 0.7941], ["O", 0.206, 0.1788, 0.5492], ["O", 0.5094, 0.2754, 0.9522], ["Al", 0.5564, 0.7867, 0.8872], ["O", 0.6198, 0.9146, 0.5574], ["O", 0.2556, 0.9195, 0.6773], ["O", 0.7035, 0.0501, 0.9599], ["O", 0.3715, 0.3843, 0.9984], ["O", 0.3011, 0.203, 0.7424], ["Si", 0.7352, 0.8676, 0.5807], ["Al", 0.2954, 0.8495, 0.4978], ["Si", 0.4524, 0.6188, 0.6603], ["O", 0.0073, 0.13, 0.7583], ["O", 0.086, 0.307, 0.8921], ["O", 0.9701, 0.9693, 0.7156], ["O", 0.2388, 0.5059, 0.9574], ["O", 0.4571, 0.5108, 0.9229], ["O", 0.8076, 0.8691, 0.8255], ["Al", 0.4679, 0.5373, 0.7479], ["O", 0.6161, 0.6519, 0.4367], ["Al", 0.755, 0.55, 0.7575], ["O", 0.0094, 0.9818, 0.8229], ["Al", 0.1143, 0.1732, 0.4999], ["Al", 0.1502, 0.0559, 0.833], ["O", 0.482, 0.0587, 0.8333], ["O", 0.9843, 0.864, 0.5344], ["Si", 0.4426, 0.7414, 0.8044], ["O", 0.9606, 0.1133, 0.5143], ["Si", 0.6674, 0.6591, 0.4817], ["O", 0.628, 0.929, 0.7722], ["Al", 0.5894, 0.9744, 0.6417], ["O", 0.1674, 0.2101, 0.8193], ["O", 0.7135, 0.3624, 0.8385], ["O", 0.6303, 0.6557, 0.8964], ["Si", 0.3386, 0.0026, 0.6514], ["Al", 0.4825, 0.984, 0.7886], ["O", 0.3602, 0.3723, 0.5608], ["O", 0.8042, 0.7199, 0.4814], ["Al", 0.1052, 0.3357, 0.8393], ["O", 0.4054, 0.8651, 0.5322], ["O", 0.7409, 0.6921, 0.7694], ["O", 0.3887, 0.8675, 0.7921], ["O", 0.1679, 0.6255, 0.4395], ["O", 0.2202, 0.5523, 0.5787], ["O", 0.2602, 0.0763, 0.6175], ["O", 0.1318, 0.7109, 0.8155], ["Al", 0.7429, 0.1369, 0.5854], ["O", 0.0233, 0.6236, 0.5371], ["O", 0.8045, 0.6029, 0.6461], ["Si", 0.5938, 0.5464, 0.9238], ["O", 0.929, 0.3974, 0.6462], ["O", 0.4088, 0.8746, 0.8797], ["O", 0.8037, 0.3045, 0.4716], ["O", 0.4458, 0.9385, 0.6292], ["O", 0.0655, 0.77, 0.68], ["O", 0.1068, 0.1167, 0.4479], ["O", 0.3369, 0.8312, 0.4491], ["O", 0.1871, 0.0716, 0.8824], ["O", 0.6713, 0.4296, 0.9132], ["O", 0.9445, 0.51, 0.4683], ["Al", 0.0405, 0.9676, 0.7673], ["Al", 0.3396, 0.2474, 0.5275], ["Si", 0.8689, 0.9884, 0.8397], ["O", 0.7071, 0.4017, 0.6689], ["Si", 0.848, 0.4063, 0.8351], ["Si", 0.9947, 0.41, 0.9127], ["O", 0.6421, 0.1013, 0.6197], ["O", 0.8292, 0.7922, 0.6943], ["O", 0.6204, 0.4761, 0.747], ["O", 0.8169, 0.9894, 0.5779], ["Al", 0.9035, 0.7334, 0.5267], ["O", 0.8898, 0.4335, 0.88], ["Al", 0.2229, 0.6339, 0.8482], ["O", 0.8796, 0.8636, 0.976], ["O", 0.6987, 0.8535, 0.6269], ["O", 0.0066, 0.8024, 0.7562], ["Si", 0.8259, 0.4793, 0.6677]]}, "structure_after_r2scan": {"lattice_angstrom": [[11.336, 0.0, 0.0], [0.0, 11.336, 0.0], [0.0, 0.0, 33.389]], "sites_fractional": [["Ga", 0.9968, 0.0101, 0.4233], ["Ga", 0.228, 0.2088, 0.4291], ["Ga", 0.0258, 0.5244, 0.4212], ["Ga", 0.2493, 0.7538, 0.4109], ["Ga", 0.5375, 0.0078, 0.4295], ["Ga", 0.7324, 0.2391, 0.4256], ["Ga", 0.4898, 0.5435, 0.4235], ["Ga", 0.8164, 0.7894, 0.4264], ["As", 0.132, 0.3672, 0.386], ["As", 0.3808, 0.1139, 0.3881], ["As", 0.1179, 0.8858, 0.3787], ["As", 0.375, 0.6315, 0.3719], ["As", 0.6147, 0.3852, 0.3881], ["As", 0.8702, 0.1342, 0.3818], ["As", 0.6445, 0.8739, 0.3861], ["As", 0.8853, 0.633, 0.3814], ["Ga", 0.001, 0.254, 0.3404], ["Ga", 0.2552, 0.0024, 0.3398], ["Ga", 0.0031, 0.754, 0.3372], ["Ga", 0.2466, 0.493, 0.3386], ["Ga", 0.4994, 0.2518, 0.3429], ["Ga", 0.7518, 0.0036, 0.3398], ["Ga", 0.512, 0.7601, 0.3389], ["Ga", 0.7469, 0.4998, 0.3421], ["As", 0.125, 0.125, 0.2971], ["As", 0.375, 0.375, 0.2971], ["As", 0.125, 0.625, 0.2971], ["As", 0.375, 0.875, 0.2971], ["As", 0.625, 0.125, 0.2971], ["As", 0.875, 0.375, 0.2971], ["As", 0.625, 0.625, 0.2971], ["As", 0.875, 0.875, 0.2971], ["Ga", 0.0, 0.0, 0.2546], ["Ga", 0.25, 0.25, 0.2546], ["Ga", 0.0, 0.5, 0.2546], ["Ga", 0.25, 0.75, 0.2546], ["Ga", 0.5, 0.0, 0.2546], ["Ga", 0.75, 0.25, 0.2546], ["Ga", 0.5, 0.5, 0.2546], ["Ga", 0.75, 0.75, 0.2546], ["As", 0.125, 0.375, 0.2122], ["As", 0.375, 0.125, 0.2122], ["As", 0.125, 0.875, 0.2122], ["As", 0.375, 0.625, 0.2122], ["As", 0.625, 0.375, 0.2122], ["As", 0.875, 0.125, 0.2122], ["As", 0.625, 0.875, 0.2122], ["As", 0.875, 0.625, 0.2122], ["Ga", 0.0, 0.25, 0.1698], ["Ga", 0.25, 0.0, 0.1698], ["Ga", 0.0, 0.75, 0.1698], ["Ga", 0.25, 0.5, 0.1698], ["Ga", 0.5, 0.25, 0.1698], ["Ga", 0.75, 0.0, 0.1698], ["Ga", 0.5, 0.75, 0.1698], ["Ga", 0.75, 0.5, 0.1698], ["As", 0.125, 0.125, 0.1273], ["As", 0.375, 0.375, 0.1273], ["As", 0.125, 0.625, 0.1273], ["As", 0.375, 0.875, 0.1273], ["As", 0.625, 0.125, 0.1273], ["As", 0.875, 0.375, 0.1273], ["As", 0.625, 0.625, 0.1273], ["As", 0.875, 0.875, 0.1273], ["Ga", 0.9967, 0.0073, 0.0852], ["Ga", 0.2521, 0.2433, 0.0841], ["Ga", 0.9956, 0.4989, 0.0857], ["Ga", 0.2487, 0.7583, 0.0839], ["Ga", 0.5011, 0.9911, 0.0817], ["Ga", 0.7598, 0.2421, 0.0845], ["Ga", 0.4979, 0.5036, 0.0849], ["Ga", 0.746, 0.7492, 0.0845], ["As", 0.1131, 0.3653, 0.0453], ["As", 0.3643, 0.1071, 0.0389], ["As", 0.12, 0.8862, 0.0443], ["As", 0.3781, 0.6359, 0.0415], ["As", 0.6258, 0.3646, 0.0452], ["As", 0.8781, 0.1213, 0.0377], ["As", 0.6256, 0.8615, 0.0373], ["As", 0.8768, 0.6267, 0.0425], ["Ga", 0.0141, 0.2408, 0.9945], ["Ga", 0.2141, 0.006, 0.9917], ["Ga", 0.994, 0.7689, 0.0015], ["Ga", 0.2503, 0.4908, 0.0134], ["Ga", 0.4777, 0.2586, 0.0078], ["Ga", 0.7809, 0.9612, 0.9976], ["Ga", 0.5167, 0.721, 0.9905], ["Ga", 0.7244, 0.5172, 0.0101], ["O", 0.6209, 0.1412, 0.4496], ["Al", 0.146, 0.6042, 0.9382], ["Si", 0.1555, 0.6455, 0.551], ["O", 0.4978, 0.2627, 0.7113], ["O", 0.3025, 0.2711, 0.9174], ["O", 0.8496, 0.9922, 0.887], ["Al", 0.1203, 0.8868, 0.5536], ["O", 0.4615, 0.4939, 0.6939], ["O", 0.4691, 0.173, 0.5213], ["O", 0.7488, 0.0731, 0.7317], ["O", 0.2593, 0.9051, 0.9542], ["O", 0.4796, 0.6571, 0.7662], ["O", 0.3873, 0.0917, 0.6775], ["Al", 0.5981, 0.1223, 0.5028], ["Al", 0.1876, 0.4509, 0.7757], ["Si", 0.1001, 0.6845, 0.7687], ["Al", 0.7161, 0.7131, 0.6616], ["Al", 0.5789, 0.3831, 0.701], ["O", 0.6743, 0.5153, 0.4936], ["Al", 0.1575, 0.1707, 0.7672], ["Al", 0.2137, 0.7578, 0.6903], ["O", 0.5579, 0.7592, 0.8316], ["O", 0.3769, 0.5313, 0.4646], ["Si", 0.4104, 0.1571, 0.7191], ["O", 0.2387, 0.6794, 0.5102], ["O", 0.2523, 0.234, 0.483], ["Al", 0.8913, 0.1104, 0.7147], ["Si", 0.6321, 0.9958, 0.7322], ["O", 0.9415, 0.2888, 0.8247], ["Si", 0.9403, 0.2458, 0.631], ["O", 0.0637, 0.544, 0.7588], ["O", 0.562, 0.965, 0.4866], ["O", 0.425, 0.5228, 0.6172], ["O", 0.6033, 0.9307, 0.89], ["Al", 0.3175, 0.8051, 0.9218], ["O", 0.3307, 0.4543, 0.7643], ["Si", 0.5354, 0.8596, 0.52], ["O", 0.1872, 0.937, 0.5114], ["O", 0.503, 0.2857, 0.8752], ["O", 0.4984, 0.0635, 0.7465], ["O", 0.0967, 0.3295, 0.761], ["O", 0.8524, 0.4882, 0.7172], ["O", 0.0451, 0.5251, 0.9116], ["Si", 0.9516, 0.8114, 0.7064], ["O", 0.0584, 0.009, 0.5802], ["Al", 0.1688, 0.1773, 0.9155], ["O", 0.0771, 0.2261, 0.6146], ["Al", 0.884, 0.1849, 0.7881], ["O", 0.3201, 0.6655, 0.6677], ["O", 0.918, 0.1547, 0.6666], ["O", 0.1047, 0.6766, 0.98], ["O", 0.8077, 0.0835, 0.815], ["Si", 0.2446, 0.5665, 0.4756], ["Si", 0.337, 0.4712, 0.5858], ["O", 0.1602, 0.7607, 0.5776], ["Al", 0.0166, 0.4485, 0.5129], ["Al", 0.9534, 0.4068, 0.7509], ["Si", 0.6452, 0.3058, 0.8827], ["O", 0.175, 0.005, 0.7832], ["Al", 0.3597, 0.4021, 0.9482], ["O", 0.2107, 0.7146, 0.7411], ["O", 0.861, 0.2123, 0.591], ["O", 0.2243, 0.6858, 0.9007], ["O", 0.7213, 0.1581, 0.5339], ["Si", 0.4385, 0.2179, 0.9116], ["O", 0.3566, 0.6414, 0.8346], ["O", 0.9493, 0.3424, 0.9563], ["O", 0.6221, 0.5839, 0.9726], ["O", 0.1652, 0.4587, 0.8311], ["Al", 0.7204, 0.0363, 0.9102], ["O", 0.8668, 0.2716, 0.745], ["Al", 0.8738, 0.2455, 0.5232], ["O", 0.8672, 0.4096, 0.5342], ["Al", 0.6862, 0.7861, 0.799], ["O", 0.7929, 0.7376, 0.5629], ["Si", 0.1485, 0.1196, 0.5933], ["Si", 0.4736, 0.985, 0.8759], ["O", 0.9046, 0.9032, 0.4484], ["O", 0.4307, 0.0779, 0.9093], ["O", 0.0296, 0.2952, 0.5123], ["O", 0.1301, 0.144, 0.9666], ["O", 0.4618, 0.7578, 0.9401], ["Al", 0.9316, 0.9933, 0.547], ["O", 0.1675, 0.473, 0.4992], ["O", 0.5652, 0.6721, 0.662], ["O", 0.5795, 0.7301, 0.507], ["O", 0.6955, 0.1828, 0.8965], ["O", 0.6029, 0.9315, 0.6919], ["Al", 0.8022, 0.4383, 0.4879], ["O", 0.85, 0.4649, 0.7941], ["O", 0.2016, 0.1626, 0.55], ["O", 0.4948, 0.2674, 0.9525], ["Al", 0.5478, 0.7729, 0.8879], ["O", 0.6165, 0.8992, 0.5571], ["O", 0.2511, 0.902, 0.6787], ["O", 0.6971, 0.0326, 0.9603], ["O", 0.3688, 0.3784, 0.0007], ["O", 0.291, 0.1821, 0.7426], ["Si", 0.7309, 0.8514, 0.5807], ["Al", 0.2933, 0.8383, 0.4974], ["Si", 0.4433, 0.6021, 0.6613], ["O", 0.0001, 0.1126, 0.7598], ["O", 0.077, 0.2965, 0.8934], ["O", 0.9606, 0.9545, 0.7169], ["O", 0.234, 0.4904, 0.9573], ["O", 0.4522, 0.5013, 0.9251], ["O", 0.7967, 0.8507, 0.826], ["Al", 0.4577, 0.5182, 0.7487], ["O", 0.6112, 0.6484, 0.4349], ["Al", 0.7448, 0.5302, 0.758], ["O", 0.9991, 0.9645, 0.8239], ["Al", 0.1075, 0.1666, 0.5008], ["Al", 0.139, 0.0401, 0.8347], ["O", 0.4735, 0.0423, 0.8327], ["O", 0.9767, 0.8518, 0.5325], ["Si", 0.4328, 0.7233, 0.8052], ["O", 0.9531, 0.1041, 0.514], ["Si", 0.6628, 0.6494, 0.4798], ["O", 0.6179, 0.9089, 0.7719], ["Al", 0.5807, 0.9555, 0.6413], ["O", 0.1579, 0.1944, 0.8207], ["O", 0.705, 0.3464, 0.8397], ["O", 0.6252, 0.6439, 0.8971], ["Si", 0.3303, 0.9851, 0.6514], ["Al", 0.4724, 0.9651, 0.7883], ["O", 0.3546, 0.3561, 0.5618], ["O", 0.7997, 0.7095, 0.4808], ["Al", 0.0956, 0.3206, 0.8404], ["O", 0.4022, 0.8526, 0.5322], ["O", 0.732, 0.6715, 0.7709], ["O", 0.3788, 0.8489, 0.7923], ["O", 0.1631, 0.6206, 0.4384], ["O", 0.2187, 0.5406, 0.5767], ["O", 0.2481, 0.0578, 0.6188], ["O", 0.1212, 0.694, 0.8161], ["Al", 0.7352, 0.1199, 0.5858], ["O", 0.0188, 0.6114, 0.5362], ["O", 0.7932, 0.5856, 0.6477], ["Si", 0.589, 0.5352, 0.9248], ["O", 0.9199, 0.3811, 0.6469], ["O", 0.3988, 0.8617, 0.8798], ["O", 0.8006, 0.2909, 0.4726], ["O", 0.437, 0.9223, 0.6284], ["O", 0.057, 0.7568, 0.6808], ["O", 0.0997, 0.1146, 0.4486], ["O", 0.3373, 0.8231, 0.4489], ["O", 0.1744, 0.0583, 0.8841], ["O", 0.6641, 0.4164, 0.9141], ["O", 0.9388, 0.497, 0.4676], ["Al", 0.0324, 0.951, 0.7683], ["Al", 0.3344, 0.2327, 0.5283], ["Si", 0.8578, 0.9703, 0.8399], ["O", 0.6968, 0.3824, 0.6696], ["Si", 0.8393, 0.3896, 0.8359], ["Si", 0.9853, 0.3989, 0.9139], ["O", 0.6365, 0.0828, 0.6208], ["O", 0.8201, 0.7768, 0.695], ["O", 0.6102, 0.4564, 0.7477], ["O", 0.8119, 0.9739, 0.5781], ["Al", 0.8977, 0.7204, 0.5258], ["O", 0.8828, 0.4219, 0.8801], ["Al", 0.2127, 0.6191, 0.8492], ["O", 0.8862, 0.8581, 0.9774], ["O", 0.6907, 0.8354, 0.6265], ["O", 0.997, 0.7862, 0.7569], ["Si", 0.8151, 0.4608, 0.6683]]}, "definitions": "The barrier for holes is the channel's valence edge less the insulator's, and that for electrons is the insulator's conduction edge less the channel's. By our own rule, the glass's valence edge passes over one filled level for every 20 anions, which in oxides usually puts it 0.2 to 0.7 eV under the highest, and with nitrogen can put it further. Its conduction edge passes over up to as many empty levels that are spread over fewer than ten atoms.", "run_times": ["r²SCAN and HSE06 on the channel's crystal in our DFT code (8 atoms): 46 s on 16 vCPUs (Intel Xeon).", "melt, quench and vibrations of the glass with PET-MAD, 6 runs (116 atoms): 2,317 to 2,415 s each on 4 vCPUs (AMD EPYC).", "r²SCAN relaxation of the glass in our DFT code, 6 runs (116 atoms): 118 to 211 s each on 16 vCPUs (AMD EPYC, Intel Xeon).", "levels of the glass in our DFT code, once with HSE06 and twice with dielectric-dependent PBE0, 6 runs (116 atoms): 167 to 314 s each on 16 vCPUs (AMD EPYC, Intel Xeon).", "melt and quench of the insulator on the channel with PET-MAD, 10 runs (254 atoms): 567 to 1,715 s each on 16 vCPUs (AMD EPYC, Intel Xeon).", "r²SCAN relaxation of the stack in our DFT code, 10 runs (254 atoms): 261 to 694 s each on 16 vCPUs (Intel Xeon)."]}